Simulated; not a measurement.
{"formula": "Y5Sb2P", "space_group": "Pnma", "property": "electric field gradients and quadrupole couplings", "method": {"name": "r²SCAN+rVV10", "program": "dft", "known_error": "In our tests on 74 crystals, 83 quadrupole couplings of various elements lay typically 10% from the measured ones, and within 25% four times in five, though small ones can be far off."}, "notes": ["The gradients are for atoms at rest. Vzz is the tensor's principal value of largest size. A coupling is the size of eQVzz/h, for the isotope's tabulated quadrupole moment Q (Stone, IAEA, INDC(NDS)-0833, 2021). A site's number counts its element's sites in the structure's order.", "Spin–orbit coupling is left out, which can move the gradients at and beside Sb. In our tests it moved some heavy elements' by next to nothing, and Bi's in Bi₂Se₃ by over half."], "caution": "Some of these results are doubtful; see the notes after them.", "structure": {"cell": {"a": 11.984, "b": 8.814, "c": 7.924}, "sites": [["Y", "4c", -0.0003, 0.25, 0.0375], ["Y", "4c", 0.2067, 0.25, 0.3524], ["Y", "4c", 0.2979, 0.25, 0.8719], ["Y", "8d", 0.0657, 0.0452, 0.6862], ["Sb", "8d", 0.1725, 0.5089, 0.0765], ["P", "4c", 0.4878, 0.25, 0.0678]], "relaxed_in": "r²SCAN+rVV10", "starting_structure": "a guess, made by putting other elements into another crystal's structure, and relaxing or resizing it with learned potentials"}, "values": {"sites": {"Y1": {"Vzz_1e21_V_per_m2": 2.83, "asymmetry": 0.8}, "Y2": {"Vzz_1e21_V_per_m2": -3.0, "asymmetry": 0.85}, "Y3": {"Vzz_1e21_V_per_m2": -7.04, "asymmetry": 0.12}, "Y4": {"Vzz_1e21_V_per_m2": -6.7, "asymmetry": 0.51}, "Sb": {"Vzz_1e21_V_per_m2": -6.62, "asymmetry": 0.49, "Vzz_axis": "at 39° to its shortest bond (to Y)", "isotope": "121Sb", "quadrupole_coupling_size_MHz": 86.9, "highest_NQR_line_MHz": 25.0}, "P": {"Vzz_1e21_V_per_m2": 2.26, "asymmetry": 0.37}}}, "ground_state": {"method": "r²SCAN+rVV10", "program": "dft", "energy_above_hull_meV_per_atom": 0, "magnetic_order": "none"}, "notes_on_the_results": {"notes": ["By Löwdin's projections, Sb's p orbital along the axis of Vzz holds 1.31 electrons, and the two across it 1.29 each on average. These counts move charge from anions to cations, so they compare only between sites with like neighbours, and to about 0.03 electron. In our tests an imbalance of under 0.2 electron followed the gradient poorly.", "At Y1, Y2, Y3, Y4 and P, a coarser mesh of k-points may change the gradient by up to a quarter, or by 0.04 × 10²¹ V/m² where it is small.", "Where the asymmetry is near 1, Vzz's sign and axis say little."]}, "run_times": {"this_property": ["r²SCAN+rVV10 single point with electric field gradients, 2 runs (32 atoms): 25 s (72 k-points) and 26 s (120 k-points) on 16 vCPUs (AMD EPYC).", "r²SCAN+rVV10 single point (32 atoms, 120 k-points): 39 s on 16 vCPUs (AMD EPYC).", "Together these used 24 vCPU-minutes."]}}